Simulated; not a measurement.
{"material": "amorphous SiO₂/largely crystalline HfO₂ with an oxide layer of 50% Li and 50% Sr", "family": "dipole layers between amorphous silica and largely crystalline hafnia", "design": {"dopant": "Sr", "codopant": "Li", "share": 50}, "added_cations_1e14_per_cm2": {"Li": 3.63, "Sr": 3.63}, "method": "Learned potentials made this structure. NEP89 quenched the two films, and PET-MAD relaxed them, and then, with every mass set to 25 u, melted the middle of the stack at 5000 K, held it at 3200 K for 4.5 ps, cooled it to 1400 K in 9 ps and then to 100 K, and relaxed it. r²SCAN at 500 eV (PAW, Γ point, dipole correction) then relaxed it for up to 12 steps, towards 0.12 eV/Å. Atoms tagged 0 stayed where the potentials put them, and those tagged 2 moved as one body. The undoped stacks' and crystalline oxides' values were calculated beforehand in the DFT code, with the same PAW files. A threshold shift is the vacuum step of a blank, which is the same stack with a layer of HfO₂, less this stack's.", "check_against_measurements": "This method missed its check: for six elements, differences between mean shifts were 0.32 V off, where 0.25 was allowed and predicting no change gives 0.44. That supports a large change's direction, and not its size. The other quantities are unchecked. No measured shift was compared for Li. Measured with Sr alone, in other stacks: the most negative of five caps of unknown dose (Kirsch et al., Applied Physics Letters, 2008), whose shifts were 0.25 to 0.6 V in size (Sivasubramani et al., VLSI Symposium 2007).", "limits": "There is no silicon channel, gate metal or fixed charge, and the layer was put at the interface by hand. The potentials have no explicit long-range electrostatics. PET-MAD's energies favour large dipoles more than r²SCAN's do, so it probably exaggerates differences between layers. The slab's free faces can set its gap. The melt's height is fixed by an assumed volume for each oxide, which the added thickness mostly repeats.", "note": "This is one small glass. Its step scatters from glass to glass by 0.6 to 1.2 V, depending on the layer, so only the mean of many is a prediction. A state's shares are as the DFT code divides it among the atoms, and another division would give other shares.", "zero_of_the_shifts": "The blank only adds HfO₂ to HfO₂, which should shift nothing, yet its vacuum step lies 0.26 ± 0.05 V from that of the stack with no layer, for an unknown cause. So the zero of these shifts is unsure by about that much, and those from the blank were mostly more negative than the measured ones.", "threshold_shift_of_all_cells_V": {"mean": -0.884, "standard_error": 0.082, "cells": 128, "mean_from_the_stack_with_no_layer": -0.619}, "r2SCAN": {"vacuum_step_hafnia_less_silica_eV": -0.737, "slab_gap_eV": 3.965, "highest_filled_state_shares": {"Si": 0.02, "O": 0.93, "Hf": 0.04, "Sr": 0.01, "Li": 0.01}, "lowest_empty_state_shares": {"Si": 0.0, "O": 0.4, "Hf": 0.6, "Sr": 0.0, "Li": 0.0}, "threshold_shift_V": -0.659, "largest_force_left_eV_per_angstrom": 0.869, "dopants": {"Li": {"effective_coordination_number": 2.94, "oxygen_bond_angstrom": 1.914, "share_of_its_oxygens_on_Si": 0.77, "share_of_its_oxygens_on_Hf": 0.23}, "Sr": {"effective_coordination_number": 5.73, "oxygen_bond_angstrom": 2.568, "share_of_its_oxygens_on_Si": 0.65, "share_of_its_oxygens_on_Hf": 0.48}}, "Si_O_Si_bridges": 44, "oxygens_on_one_Si": 9, "O_O_bonds": 0}, "structure_from_the_learned_potentials": {"cell_angstrom": [10.5, 10.5, 28.0], "elements": "Si O O Si O O O O O O O O O O Si O O O O Si O Si O Si O O O Si O O Si O Si Si O O O O O Si O O Si Si Si Si Si O O O O O O Si Si O O O Si Si Si Si O O O O O O Si Si O O O O Hf O O Hf Hf O O Hf O O O O O Hf Hf O O Hf Hf O O Hf O O O O O Hf O O O Hf Hf Hf O O Hf O O O Hf O O O O O O O O Hf O Hf Hf Hf Hf O O O O O O O O Hf Hf Hf Hf O O O Sr Li O Li Sr Sr O Sr O O O O Li Li", "tags": "10011111001101001000000010101101100110010001010000011001001111001111100122122122222111111222112121112121222112121222112211221121211122121222111111111111111111", "positions_angstrom": [[6.035, 5.579, 9.718], [6.033, 1.217, 6.245], [3.886, 8.082, 8.561], [3.052, 6.638, 13.95], [2.742, 1.122, 12.654], [0.316, 6.962, 11.691], [10.158, 0.615, 9.707], [6.952, 6.847, 9.881], [4.447, 2.524, 7.971], [1.002, 2.716, 5.208], [3.922, 3.354, 12.021], [8.355, 2.946, 11.648], [8.086, 0.843, 7.931], [1.745, 8.091, 9.875], [3.244, 1.565, 8.501], [6.092, 9.52, 7.777], [0.657, 4.166, 11.964], [9.304, 9.105, 7.98], [6.905, 5.936, 5.973], [1.547, 9.244, 5.812], [5.449, 5.414, 8.224], [9.769, 4.477, 8.441], [0.288, 3.91, 7.34], [2.596, 6.413, 5.935], [7.158, 10.322, 12.333], [10.462, 9.365, 5.533], [7.878, 9.68, 9.998], [6.982, 0.121, 6.947], [8.426, 3.77, 14.119], [6.738, 4.134, 9.956], [2.14, 1.703, 5.823], [8.81, 5.472, 11.963], [4.832, 4.715, 12.197], [4.805, 9.402, 8.748], [7.857, 9.764, 5.879], [8.972, 3.205, 9.089], [2.777, 7.544, 12.553], [8.753, 5.523, 7.75], [1.642, 5.239, 5.337], [3.722, 1.806, 11.544], [5.622, 3.816, 6.072], [9.032, 7.354, 5.916], [8.516, 5.862, 6.186], [7.735, 2.909, 10.104], [4.952, 2.414, 6.421], [1.379, 0.252, 13.138], [9.152, 8.893, 6.344], [4.192, 6.049, 5.915], [2.104, 0.169, 5.271], [2.278, 7.878, 5.23], [9.487, 4.816, 5.325], [2.898, 1.772, 10.082], [1.218, 9.533, 11.949], [5.515, 5.344, 6.588], [2.284, 7.912, 8.312], [5.392, 9.572, 10.229], [2.138, 6.531, 7.49], [2.01, 1.713, 7.459], [8.936, 10.421, 9.01], [1.582, 7.976, 11.554], [10.38, 5.393, 11.355], [7.993, 4.225, 12.669], [3.814, 0.082, 8.339], [1.738, 9.137, 7.415], [10.394, 5.295, 9.703], [0.185, 1.299, 12.943], [4.811, 5.564, 10.82], [6.977, 1.511, 10.05], [6.447, 0.196, 10.944], [0.465, 4.179, 5.75], [3.65, 2.209, 5.473], [5.119, 1.093, 11.578], [7.205, 10.1, 22.726], [1.957, 3.088, 22.743], [7.23, 8.246, 18.685], [1.957, 10.093, 22.731], [4.4, 6.585, 22.792], [2.007, 8.499, 18.596], [5.829, 3.089, 21.252], [9.644, 3.092, 22.789], [7.204, 3.096, 22.719], [0.584, 10.094, 21.259], [9.646, 6.596, 22.783], [0.724, 4.66, 17.18], [0.718, 10.148, 19.14], [6.998, 7.748, 13.928], [3.68, 2.573, 15.617], [4.694, 3.25, 17.107], [7.32, 4.85, 18.592], [1.956, 6.596, 22.742], [4.4, 3.083, 22.787], [0.586, 3.095, 21.268], [2.104, 4.689, 18.63], [8.67, 9.076, 17.601], [9.969, 4.843, 20.974], [10.154, 10.153, 16.763], [1.993, 8.341, 20.779], [3.243, 2.877, 18.541], [8.756, 4.593, 17.079], [0.768, 1.459, 17.04], [7.241, 8.343, 20.774], [10.097, 6.405, 17.309], [9.968, 8.345, 20.968], [1.062, 6.542, 19.034], [1.996, 4.846, 20.786], [8.499, 8.344, 22.356], [3.249, 1.336, 22.364], [7.108, 1.439, 18.546], [6.053, 4.912, 16.882], [7.243, 4.851, 20.77], [2.017, 1.257, 18.634], [4.4, 10.086, 22.79], [6.335, 8.015, 16.83], [9.646, 10.094, 22.782], [8.496, 1.344, 22.353], [7.24, 1.344, 20.768], [8.454, 3.081, 19.044], [6.063, 6.536, 19.098], [9.968, 1.347, 20.969], [4.713, 1.337, 20.968], [6.379, 10.084, 19.115], [3.661, 7.614, 18.133], [4.718, 4.84, 20.977], [3.248, 8.335, 22.365], [5.968, 3.192, 19.065], [4.74, 6.672, 16.837], [8.496, 4.843, 22.356], [7.868, 8.291, 15.462], [5.83, 10.089, 21.257], [0.753, 3.072, 19.17], [5.866, 1.576, 17.01], [8.62, 6.583, 18.67], [1.993, 1.348, 20.78], [4.716, 8.337, 20.974], [8.764, 1.242, 17.302], [7.206, 6.595, 22.735], [3.0, 10.235, 17.886], [0.587, 6.594, 21.265], [5.835, 6.59, 21.262], [3.252, 4.837, 22.37], [9.855, 2.99, 17.66], [3.528, 5.081, 17.314], [0.664, 8.307, 17.088], [3.937, 7.384, 15.132], [1.936, 3.621, 14.011], [7.479, 8.212, 8.836], [6.377, 4.471, 12.64], [1.163, 10.307, 10.116], [7.926, 7.957, 11.812], [3.86, 0.136, 15.554], [9.114, 9.88, 15.111], [8.423, 1.272, 13.701], [1.651, 10.252, 14.631], [1.757, 5.938, 14.508], [9.078, 6.788, 15.67], [4.071, 5.439, 13.41], [10.456, 2.358, 11.348], [8.041, 5.038, 15.416]]}, "structure_after_r2SCAN": {"cell_angstrom": [10.5, 10.5, 28.0], "elements": "Si O O Si O O O O O O O O O O Si O O O O Si O Si O Si O O O Si O O Si O Si Si O O O O O Si O O Si Si Si Si Si O O O O O O Si Si O O O Si Si Si Si O O O O O O Si Si O O O O Hf O O Hf Hf O O Hf O O O O O Hf Hf O O Hf Hf O O Hf O O O O O Hf O O O Hf Hf Hf O O Hf O O O Hf O O O O O O O O Hf O Hf Hf Hf Hf O O O O O O O O Hf Hf Hf Hf O O O Sr Li O Li Sr Sr O Sr O O O O Li Li", "tags": "10011111001101001000000010101101100110010001010000011001001111001111100122122122222111111222112121112121222112121222112211221121211122121222111111111111111111", "positions_angstrom": [[6.018, 5.598, 9.717], [6.033, 1.217, 6.245], [3.886, 8.082, 8.561], [3.001, 6.653, 13.968], [2.672, 1.02, 12.544], [0.262, 6.908, 11.67], [10.144, 0.618, 9.707], [6.937, 6.868, 9.845], [4.447, 2.524, 7.971], [1.002, 2.716, 5.208], [3.885, 3.315, 11.948], [8.3, 2.862, 11.534], [8.086, 0.843, 7.931], [1.717, 8.03, 9.855], [3.244, 1.565, 8.501], [6.092, 9.52, 7.777], [0.661, 4.157, 12.077], [9.304, 9.105, 7.98], [6.905, 5.936, 5.973], [1.547, 9.244, 5.812], [5.449, 5.414, 8.224], [9.769, 4.477, 8.441], [0.288, 3.91, 7.34], [2.596, 6.413, 5.935], [7.148, 10.316, 12.307], [10.462, 9.365, 5.533], [7.837, 9.72, 9.954], [6.982, 0.121, 6.947], [8.366, 3.637, 13.941], [6.705, 4.145, 9.957], [2.14, 1.703, 5.823], [8.755, 5.384, 11.851], [4.756, 4.698, 12.139], [4.805, 9.402, 8.748], [7.857, 9.764, 5.879], [8.896, 3.205, 8.998], [2.669, 7.551, 12.582], [8.753, 5.523, 7.75], [1.642, 5.239, 5.337], [3.695, 1.76, 11.511], [5.622, 3.816, 6.072], [9.032, 7.354, 5.916], [8.516, 5.862, 6.186], [7.666, 2.878, 10.011], [4.952, 2.414, 6.421], [1.299, 0.178, 12.992], [9.152, 8.893, 6.344], [4.192, 6.049, 5.915], [2.104, 0.169, 5.271], [2.278, 7.878, 5.23], [9.487, 4.816, 5.325], [2.879, 1.761, 10.062], [1.105, 9.503, 11.796], [5.515, 5.344, 6.588], [2.284, 7.912, 8.312], [5.373, 9.546, 10.23], [2.138, 6.531, 7.49], [2.01, 1.713, 7.459], [8.934, 10.426, 8.993], [1.507, 7.936, 11.517], [10.355, 5.311, 11.371], [7.907, 4.138, 12.533], [3.814, 0.082, 8.339], [1.738, 9.137, 7.415], [10.438, 5.202, 9.723], [0.142, 1.265, 13.033], [4.761, 5.581, 10.788], [6.825, 1.517, 9.969], [6.431, 0.183, 10.926], [0.465, 4.179, 5.75], [3.65, 2.209, 5.473], [5.071, 1.015, 11.612], [7.689, 9.828, 21.939], [2.441, 2.817, 21.957], [7.783, 8.015, 17.943], [2.441, 9.821, 21.944], [4.884, 6.314, 22.006], [2.421, 8.171, 17.841], [6.314, 2.817, 20.465], [10.128, 2.821, 22.003], [7.688, 2.824, 21.933], [1.068, 9.822, 20.473], [10.13, 6.324, 21.996], [1.368, 4.231, 16.334], [1.259, 9.876, 18.382], [6.981, 7.647, 13.514], [4.121, 2.084, 15.032], [5.247, 2.904, 16.374], [7.944, 4.618, 17.859], [2.441, 6.324, 21.955], [4.885, 2.812, 22.0], [1.07, 2.823, 20.482], [2.698, 4.527, 17.828], [9.05, 9.01, 16.828], [10.454, 4.572, 20.187], [10.687, 9.925, 15.871], [2.477, 8.069, 19.993], [3.813, 2.621, 17.828], [9.409, 4.364, 16.394], [1.349, 1.208, 16.35], [7.725, 8.071, 19.988], [10.761, 6.084, 16.24], [10.452, 8.073, 20.181], [1.336, 6.185, 18.198], [2.48, 4.574, 20.0], [8.983, 8.072, 21.57], [3.733, 1.064, 21.578], [7.684, 1.147, 17.735], [6.619, 4.688, 16.23], [7.727, 4.579, 19.984], [2.611, 0.963, 17.869], [4.884, 9.814, 22.003], [6.633, 7.853, 16.261], [10.13, 9.822, 21.996], [8.98, 1.072, 21.567], [7.724, 1.072, 19.981], [8.994, 2.78, 18.29], [6.495, 6.267, 18.32], [10.453, 1.075, 20.183], [5.197, 1.065, 20.182], [6.843, 9.869, 18.363], [3.809, 6.655, 17.854], [5.202, 4.568, 20.19], [3.733, 8.064, 21.579], [6.501, 2.841, 18.249], [5.23, 6.329, 16.511], [8.98, 4.572, 21.57], [8.168, 8.092, 14.892], [6.315, 9.818, 20.47], [1.347, 2.839, 18.422], [6.59, 1.33, 16.072], [9.062, 6.398, 17.74], [2.477, 1.076, 19.993], [5.201, 8.066, 20.188], [9.32, 1.082, 16.369], [7.69, 6.323, 21.949], [3.537, 9.794, 17.18], [1.071, 6.322, 20.478], [6.32, 6.318, 20.476], [3.736, 4.565, 21.583], [10.446, 2.721, 16.949], [4.051, 4.652, 16.288], [1.05, 8.08, 16.378], [4.043, 7.368, 15.012], [2.19, 3.499, 14.018], [7.385, 8.248, 8.789], [6.287, 4.432, 12.601], [1.144, 10.243, 9.97], [8.171, 7.978, 11.605], [4.311, -0.317, 14.733], [9.449, 9.547, 14.324], [8.255, 1.221, 13.892], [1.688, 9.948, 14.378], [1.681, 6.052, 14.662], [9.342, 6.554, 14.917], [3.863, 5.369, 13.328], [10.335, 2.324, 11.477], [8.196, 4.966, 15.084]]}, "run_times": ["melt and quench of 2 cells with the learned potential PET-MAD, 64 runs (158 atoms): 2,682 to 5,552 s each on 4 vCPUs (AMD EPYC, Intel Xeon).", "r²SCAN relaxation, 128 runs (158 atoms): 75 to 1,528 s each on 16 vCPUs (AMD EPYC, Intel Xeon).", "HSE06 single point, 4 runs (158 atoms): 374 to 922 s each on 16 vCPUs (AMD EPYC, Intel Xeon)."]}